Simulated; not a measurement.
{"series": "recombinative desorption, as the reaction changes (crystal: Si₀.₅Ge₀.₅; face: (001)-2×1; cover of the other sites: none; site: the two atoms of one dimer)", "what_changes": "the reaction", "about": "These values are gathered from the members' own records, and the series may have further members that aren't given here. A pair of members is compared in the methods that have both. The methods disagree on it if two put it in opposite orders, each by more than any stated margin, and it's otherwise too close to tell if one is within that margin. Signs are counted likewise. A percentage is null where the mean size is within the margin. Agreement between methods doesn't show that they're right.", "quantities": [{"quantity": "the barrier from the lowest earlier minimum on the surface to the saddle, in eV", "methods_and_checks": ["Plane-wave PAW DFT on slabs in the DFT code, with no zero-point terms. A learned potential proposed the structures, r²SCAN+rVV10 converged them, and any other method is a single point on those. This sort of step missed our check against measurements. Against 6 measured barriers to the desorption of H₂ from Si, Ge and diamond, and of HCl and HBr from Ge, with zero-point terms added and the lowest of our mechanisms for each, r²SCAN+rVV10 was off by 0.33 eV on average (15% of their mean size), and too high in 4. On the same structures the error was 0.34 eV (15%) in HSE06-D3(BJ), 0.43 eV (19%) in rev-vdW-DF2, 0.49 eV (21%) in RPBE. Of 8 differences over 0.3 eV between those cases, r²SCAN+rVV10 had the right sign in 8, and was off by 0.63 eV (39%) on average. Most of the references rest on desorption peaks with an assumed prefactor, and are uncertain by about 15%. The largest misses, on diamond, are each for one mechanism. RPBE has no dispersion term, so can put a state that dispersion binds, as it does a large adsorbed molecule, far too high. The methods' agreement is therefore also counted without it."], "members": [{"member": "Cl* + H* → HCl(g), at the two atoms of one dimer (Si–Cl and Si–H)", "note": "Its own record lists a doubt. Its saddle is very loose, or another motion's.", "r²SCAN+rVV10": 2.85, "HSE06-D3(BJ)": 2.76, "rev-vdW-DF2": 2.55, "RPBE": 2.49}, {"member": "H* + H* → H₂(g), at the two atoms of one dimer (Si–H and Si–H)", "r²SCAN+rVV10": 2.47, "HSE06-D3(BJ)": 2.42, "rev-vdW-DF2": 2.29, "RPBE": 2.3}], "agreement": {"margin": 0.03, "all methods but RPBE": {"on_each_member's_sign": {"agree": 2, "disagree": 0}, "on_each_pair's_order": {"agree": 1, "disagree": 0}}, "all methods": {"on_each_member's_sign": {"agree": 2, "disagree": 0}, "on_each_pair's_order": {"agree": 1, "disagree": 0}}, "HSE06-D3(BJ) against r²SCAN+rVV10": {"on_each_member's_sign": {"agree": 2, "disagree": 0}, "on_each_pair's_order": {"agree": 1, "disagree": 0}, "mean_difference": -0.07, "mean_absolute_difference_as_percent_of_the_mean_size": 2.6, "mean_absolute_difference_in_changes_between_members_as_percent_of_their_mean_size": 10.5}, "rev-vdW-DF2 against r²SCAN+rVV10": {"on_each_member's_sign": {"agree": 2, "disagree": 0}, "on_each_pair's_order": {"agree": 1, "disagree": 0}, "mean_difference": -0.24, "mean_absolute_difference_as_percent_of_the_mean_size": 9.0, "mean_absolute_difference_in_changes_between_members_as_percent_of_their_mean_size": 31.6}, "RPBE against r²SCAN+rVV10": {"on_each_member's_sign": {"agree": 2, "disagree": 0}, "on_each_pair's_order": {"agree": 1, "disagree": 0}, "mean_difference": -0.265, "mean_absolute_difference_as_percent_of_the_mean_size": 10.0, "mean_absolute_difference_in_changes_between_members_as_percent_of_their_mean_size": 50.0}}}, {"quantity": "the largest rise on the whole way from the reactants to the products, any desorption included, in eV", "methods_and_checks": ["Plane-wave PAW DFT on slabs in the DFT code, with no zero-point terms. A learned potential proposed the structures, r²SCAN+rVV10 converged them, and any other method is a single point on those. This sort of step missed our check against measurements. Against 6 measured barriers to the desorption of H₂ from Si, Ge and diamond, and of HCl and HBr from Ge, with zero-point terms added and the lowest of our mechanisms for each, r²SCAN+rVV10 was off by 0.33 eV on average (15% of their mean size), and too high in 4. On the same structures the error was 0.34 eV (15%) in HSE06-D3(BJ), 0.43 eV (19%) in rev-vdW-DF2, 0.49 eV (21%) in RPBE. Of 8 differences over 0.3 eV between those cases, r²SCAN+rVV10 had the right sign in 8, and was off by 0.63 eV (39%) on average. Most of the references rest on desorption peaks with an assumed prefactor, and are uncertain by about 15%. The largest misses, on diamond, are each for one mechanism. RPBE has no dispersion term, so can put a state that dispersion binds, as it does a large adsorbed molecule, far too high. The methods' agreement is therefore also counted without it."], "members": [{"member": "Cl* + H* → HCl(g), at the two atoms of one dimer (Si–Cl and Si–H)", "note": "Its own record lists a doubt.", "r²SCAN+rVV10": 2.86, "HSE06-D3(BJ)": 2.77, "rev-vdW-DF2": 2.55, "RPBE": 2.57}, {"member": "H* + H* → H₂(g), at the two atoms of one dimer (Si–H and Si–H)", "r²SCAN+rVV10": 2.47, "HSE06-D3(BJ)": 2.42, "rev-vdW-DF2": 2.29, "RPBE": 2.3}], "agreement": {"margin": 0.03, "all methods but RPBE": {"on_each_member's_sign": {"agree": 2, "disagree": 0}, "on_each_pair's_order": {"agree": 1, "disagree": 0}}, "all methods": {"on_each_member's_sign": {"agree": 2, "disagree": 0}, "on_each_pair's_order": {"agree": 1, "disagree": 0}}, "HSE06-D3(BJ) against r²SCAN+rVV10": {"on_each_member's_sign": {"agree": 2, "disagree": 0}, "on_each_pair's_order": {"agree": 1, "disagree": 0}, "mean_difference": -0.07, "mean_absolute_difference_as_percent_of_the_mean_size": 2.6, "mean_absolute_difference_in_changes_between_members_as_percent_of_their_mean_size": 10.3}, "rev-vdW-DF2 against r²SCAN+rVV10": {"on_each_member's_sign": {"agree": 2, "disagree": 0}, "on_each_pair's_order": {"agree": 1, "disagree": 0}, "mean_difference": -0.245, "mean_absolute_difference_as_percent_of_the_mean_size": 9.2, "mean_absolute_difference_in_changes_between_members_as_percent_of_their_mean_size": 33.3}, "RPBE against r²SCAN+rVV10": {"on_each_member's_sign": {"agree": 2, "disagree": 0}, "on_each_pair's_order": {"agree": 1, "disagree": 0}, "mean_difference": -0.23, "mean_absolute_difference_as_percent_of_the_mean_size": 8.6, "mean_absolute_difference_in_changes_between_members_as_percent_of_their_mean_size": 30.8}}}, {"quantity": "the reaction energy, in eV", "methods_and_checks": ["Plane-wave PAW DFT on slabs in the DFT code, with no zero-point terms. A learned potential proposed the structures, r²SCAN+rVV10 converged them, and any other method is a single point on those. This sort of step missed our check against measurements. Against 6 measured barriers to the desorption of H₂ from Si, Ge and diamond, and of HCl and HBr from Ge, with zero-point terms added and the lowest of our mechanisms for each, r²SCAN+rVV10 was off by 0.33 eV on average (15% of their mean size), and too high in 4. On the same structures the error was 0.34 eV (15%) in HSE06-D3(BJ), 0.43 eV (19%) in rev-vdW-DF2, 0.49 eV (21%) in RPBE. Of 8 differences over 0.3 eV between those cases, r²SCAN+rVV10 had the right sign in 8, and was off by 0.63 eV (39%) on average. Most of the references rest on desorption peaks with an assumed prefactor, and are uncertain by about 15%. The largest misses, on diamond, are each for one mechanism. RPBE has no dispersion term, so can put a state that dispersion binds, as it does a large adsorbed molecule, far too high. The methods' agreement is therefore also counted without it."], "members": [{"member": "Cl* + H* → HCl(g), at the two atoms of one dimer (Si–Cl and Si–H)", "note": "Its own record lists a doubt.", "r²SCAN+rVV10": 2.86, "HSE06-D3(BJ)": 2.77, "rev-vdW-DF2": 2.55, "RPBE": 2.24}, {"member": "H* + H* → H₂(g), at the two atoms of one dimer (Si–H and Si–H)", "r²SCAN+rVV10": 2.03, "HSE06-D3(BJ)": 1.97, "rev-vdW-DF2": 1.71, "RPBE": 1.57}], "agreement": {"margin": 0.03, "all methods but RPBE": {"on_each_member's_sign": {"agree": 2, "disagree": 0}, "on_each_pair's_order": {"agree": 1, "disagree": 0}}, "all methods": {"on_each_member's_sign": {"agree": 2, "disagree": 0}, "on_each_pair's_order": {"agree": 1, "disagree": 0}}, "HSE06-D3(BJ) against r²SCAN+rVV10": {"on_each_member's_sign": {"agree": 2, "disagree": 0}, "on_each_pair's_order": {"agree": 1, "disagree": 0}, "mean_difference": -0.075, "mean_absolute_difference_as_percent_of_the_mean_size": 3.1, "mean_absolute_difference_in_changes_between_members_as_percent_of_their_mean_size": 3.6}, "rev-vdW-DF2 against r²SCAN+rVV10": {"on_each_member's_sign": {"agree": 2, "disagree": 0}, "on_each_pair's_order": {"agree": 1, "disagree": 0}, "mean_difference": -0.315, "mean_absolute_difference_as_percent_of_the_mean_size": 12.9, "mean_absolute_difference_in_changes_between_members_as_percent_of_their_mean_size": 1.2}, "RPBE against r²SCAN+rVV10": {"on_each_member's_sign": {"agree": 2, "disagree": 0}, "on_each_pair's_order": {"agree": 1, "disagree": 0}, "mean_difference": -0.54, "mean_absolute_difference_as_percent_of_the_mean_size": 22.1, "mean_absolute_difference_in_changes_between_members_as_percent_of_their_mean_size": 19.3}}}]}